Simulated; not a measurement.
{"formula": "Dy2Tc2O7", "space_group": "Fd-3m", "property": "electric field gradients and quadrupole couplings", "method": {"name": "r²SCAN", "program": "our DFT code", "known_error": "In our tests on 74 crystals, none a known magnet or with a U, 83 quadrupole couplings lay typically 10% from the measured ones, but small ones can be far off, and in four salts with nearly degenerate d orbitals Fe's Mössbauer splittings were mostly 1.6 to 3 times too large."}, "notes": ["The gradients are for atoms at rest. Vzz is the tensor's principal value of largest size. A coupling is the size of eQVzz/h, for the isotope's tabulated quadrupole moment Q (Stone, IAEA, INDC(NDS)-0833, 2021). A site's number counts its element's sites in the structure's order.", "Any hyperfine field from the 4f moments of Dy is left out.", "The remaining notes are on the crystal's structure and ground state.", "Dy is calculated as trivalent, with its 4f electrons held in the core, so their moment and levels are left out. Its PAW file is pslibrary's, regenerated with an added f projector that was set by agreement with VASP.", "r²SCAN can choose the wrong magnetic order, or give one to a crystal that really has none."], "caution": "The crystal's structure or ground state is in some doubt; see the notes after the results.", "values": {"sites": {"Dy": {"Vzz_1e21_V_per_m2": null}, "Tc": {"Vzz_1e21_V_per_m2": 8.53, "asymmetry": 0.06, "isotope": "99Tc", "quadrupole_coupling_size_MHz": 26.6, "highest_NQR_line_MHz": 4.44}, "O1": {"Vzz_1e21_V_per_m2": -0.105, "asymmetry": 0.41, "Vzz_axis": "along ⟨100⟩", "isotope": "17O", "quadrupole_coupling_size_MHz": 0.065, "highest_NQR_line_MHz": 0.019}, "O2": {"Vzz_1e21_V_per_m2": -4.93, "asymmetry": 0.74, "isotope": "17O", "quadrupole_coupling_size_MHz": 3.05, "highest_NQR_line_MHz": 0.841}}}, "structure": {"origin_choice": 2, "cell": {"a": 10.21}, "sites": [["Dy", "16c", 0, 0, 0], ["Tc", "16d", 0.5, 0.5, 0.5], ["O", "8a", 0.125, 0.125, 0.125], ["O", "48f", 0.4132, 0.125, 0.125]], "relaxed_in": "r²SCAN", "starting_structure": "a calculated one from the Materials Project"}, "ground_state": {"method": "r²SCAN", "program": "our DFT code", "energy_above_hull_meV_per_atom": 0, "magnetic_order_without_4f_moments": "antiferromagnetic"}, "notes_on_the_results": {"notes": ["In 10²¹ V/m², Vzz comes out as −24.1 (asymmetry 0.04) at Dy. That isn't given as a value, since the 4f electrons are frozen as a round shell, which leaves out their own gradient.", "By Löwdin's projections, O1's p orbital along the axis of Vzz holds 1.67 electrons, and the two across it 1.67 each on average; O2's p orbital along the axis of Vzz holds 1.75 electrons, and the two across it 1.63 each on average. These counts move charge from anions to cations, so they compare only between sites with like neighbours, and to about 0.03 electron. In our tests an imbalance of under 0.2 electron followed the gradient poorly.", "The structure's symmetry would allow no gradient at O1, but the magnetic order, or a distortion too slight to be shown, breaks that symmetry.", "The gradients are those of the magnetic state, whose order, uneven filling of the orbitals or slight distortion can give a site a gradient or an asymmetry that the structure's symmetry forbids. Where it makes a site's atoms differ, the largest is given. Vzz runs from ±4.17 to 4.93 at O2. An NQR line leaves out the hyperfine field of that order, which would split it.", "The remaining notes are on the crystal's structure and ground state.", "In its magnetic order, a distortion shifts atoms by up to 0.01 Å, which is averaged out in the structure that is given.", "Without a U, the gap in r²SCAN of a compound with moments on an open d shell can be several times too narrow."]}, "run_times": {"this_property": ["Our DFT code, r²SCAN single point with electric field gradients (44 atoms, 72 k-points, spin-polarised): 62 s on 16 vCPUs (AMD EPYC).", "Our DFT code, r²SCAN single point (44 atoms, 72 k-points, spin-polarised): 85 s on 16 vCPUs (AMD EPYC).", "Together these used 39 vCPU-minutes."]}}